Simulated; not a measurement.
{"formula": "NbFePt6", "space_group": "P4/mmm", "property": "Bader charges", "method": {"name": "r²SCAN, with Bader's analysis of the density", "program": "our DFT code", "known_error": "In our tests on over 100 crystals, our DFT code's and VASP's mean charges of an element differed by 0.01 e in the median, and by about 0.3 e at most, in perchlorates, where our DFT code's match a calculation with all the electrons."}, "notes": ["Sites are numbered by element in the order of the structure's list, and are given only where an element's atoms differ by 0.05 e or more.", "A Bader charge is not an oxidation state: in a salt it's usually smaller, and in an alloy it also counts how the atoms share the space.", "Our own script averages the atoms' charges, and gives any maximum of the density on a bond between two like atoms of a non-metal or metalloid to those atoms.", "Electrons between the atoms, as in an electride, count as an atom's unless the density has a maximum there.", "The values leave out spin–orbit coupling.", "The remaining notes are on the crystal's structure and ground state.", "r²SCAN can give a metal moments that are too large, or that the real one lacks, and can choose the wrong order."], "caution": "The crystal's structure or ground state is in some doubt; see the notes after the results.", "structure": {"cell": {"a": 3.94, "c": 7.822}, "sites": [["Nb", "1a", 0, 0, 0], ["Fe", "1b", 0, 0, 0.5], ["Pt", "1c", 0.5, 0.5, 0], ["Pt", "1d", 0.5, 0.5, 0.5], ["Pt", "4i", 0, 0.5, 0.2498]], "relaxed_in": "r²SCAN", "starting_structure": "a calculated one from the Alexandria database"}, "values": {"mean_charges_e": {"Nb": 1.75, "Fe": 1.0, "Pt": -0.46}, "charges_of_unlike_sites_e": {"Pt1": -0.53, "Pt2": -0.39, "Pt3": -0.46}, "mean_basin_volumes_Å3": {"Nb": 11.4, "Fe": 10.0, "Pt": 16.7}}, "ground_state": {"method": "r²SCAN", "program": "our DFT code", "energy_above_hull_meV_per_atom": 0, "magnetic_order": "antiferromagnetic"}, "notes_on_the_results": {"notes": ["The remaining notes are on the crystal's structure and ground state.", "In its magnetic order, a distortion strains the crystal by up to 0.2%, which is averaged out in the structure that is given."]}, "run_times": {"this_property": ["Our DFT code, r²SCAN single point with Bader charges (16 atoms, 400 k-points, spin-polarised): 49 s on 16 vCPUs (AMD EPYC)."]}}